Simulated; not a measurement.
{"formula": "MoO(PO4)", "space_group": "Pnma", "property": "band gap", "method": {"name": "HSE06, without phonons or spin–orbit coupling", "program": "dft", "known_error": "In our one test on a magnet of a 4d or 5d metal HSE06's gap was about 2 eV wider than the measured one, and in 44 magnetic insulators of 3d metals it missed by 0.7 eV on average."}, "notes": ["HSE06's band edges were sought on its k-mesh, at points where the ground state's bands lie at or near their edges, and where its own levels pointed to a narrower gap. So a place that symmetry doesn't fix is usually taken from those bands, and is only rough.", "An atomic sphere holds only a third to three quarters of a 4d or 5d ion's spin.", "Coordinates of k are in the reciprocal axes of the conventional cell.", "The remaining notes are on the crystal's structure and ground state.", "The gap in r²SCAN+U may be too narrow, but a U on Mo or W can also open a gap in a crystal that is really a metal.", "r²SCAN+U can choose the wrong magnetic order, or give one to a crystal that really has none.", "A U can give moments to a compound with one d electron that really has none, as it does the metal SrVO₃, and VO₂, whose ions really pair."], "caution": "Some of these results are doubtful; see the notes after them.", "values": {"band_gap_eV": 2.26, "gap_type": "indirect", "valence_top_at": "near k = (0, 0, 0.29)", "conduction_bottom_at": "zone-boundary point k = (0, 0.5, 0.5)", "least_direct_gap_eV": 2.33, "least_direct_gap_at": "zone-boundary point k = (0, 0.5, 0.5)", "sizes_of_the_largest_moments_within_atomic_spheres_μB": {"Mo": 0.42}}, "structure": {"cell": {"a": 7.632, "b": 6.366, "c": 7.38}, "sites": [["Mo", "4c", 0.1717, 0.25, 0.227], ["P", "4c", 0.3765, 0.25, 0.6204], ["O", "4c", 0.0474, 0.25, 0.9901], ["O", "4c", 0.2182, 0.25, 0.4933], ["O", "4c", 0.3871, 0.25, 0.1719], ["O", "8d", 0.1289, 0.5581, 0.2456]], "relaxed_in": "r²SCAN+U (U = 2.7 eV on Mo)", "starting_structure": "a calculated one from the Alexandria database"}, "ground_state": {"method": "r²SCAN+U", "program": "dft", "energy_above_hull_meV_per_atom": 8, "band_gap_eV": 1.79, "magnetic_order": "antiferromagnetic"}, "notes_on_the_results": {"notes": ["HSE06 can hold up moments and open a false gap in a compound of a 4d or 5d metal that is really a metal, as many ruthenates and molybdates are.", "The remaining notes are on the crystal's structure and ground state.", "The crystal lies 8 meV per atom above another structure of this formula, one from the Materials Project in space group P4/n."]}, "run_times": {"this_property": ["HSE06 single point with band energies, 2 runs (28 atoms, 36 k-points, bands at 8 k-points, spin-polarised): 89 to 95 s each on 16 vCPUs (AMD EPYC).", "PBEsol+U single point, 2 runs (28 atoms, 8 k-points, spin-polarised): 13 to 14 s each on 4 vCPUs (AMD EPYC).", "PBEsol+U search for the lowest filling of the orbitals (28 atoms, 8 k-points, spin-polarised, light settings): 63 s on 4 vCPUs (AMD EPYC).", "Together these used 55 vCPU-minutes."]}}